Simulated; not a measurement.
{"formula": "Sr2Cu5Zn4", "space_group": "Fmmm", "property": "electric field gradients and quadrupole couplings", "method": {"name": "r²SCAN", "program": "dft", "known_error": "In our tests on 74 crystals, 83 quadrupole couplings of various elements lay typically 10% from the measured ones, and within 25% four times in five, though small ones can be far off."}, "notes": ["The gradients are for atoms at rest. Vzz is the tensor's principal value of largest size. A coupling is the size of eQVzz/h, for the isotope's tabulated quadrupole moment Q (Stone, IAEA, INDC(NDS)-0833, 2021). A site's number counts its element's sites in the structure's order."], "caution": "Some of these results are doubtful; see the notes after them.", "values": {"sites": {"Sr": {"Vzz_1e21_V_per_m2": 4.56, "asymmetry": 0.49, "isotope": "87Sr", "quadrupole_coupling_size_MHz": 33.6, "highest_NQR_line_MHz": 5.49}, "Cu1": {"Vzz_1e21_V_per_m2": 3.29, "asymmetry": 0.05, "Vzz_axis": "along a", "isotope": "63Cu", "quadrupole_coupling_size_MHz": 17.5, "highest_NQR_line_MHz": 8.76}, "Cu2": {"Vzz_1e21_V_per_m2": 2.83, "asymmetry": 0.7, "Vzz_axis": "at 89° to its shortest bond (to Zn)", "isotope": "63Cu", "quadrupole_coupling_size_MHz": 15.1, "highest_NQR_line_MHz": 8.12}, "Cu3": {"Vzz_1e21_V_per_m2": 5.96, "asymmetry": 0.07, "Vzz_axis": "along b", "isotope": "63Cu", "quadrupole_coupling_size_MHz": 31.7, "highest_NQR_line_MHz": 15.9}, "Zn": {"Vzz_1e21_V_per_m2": -4.32, "asymmetry": 0.47, "isotope": "67Zn", "quadrupole_coupling_size_MHz": 12.8, "highest_NQR_line_MHz": 3.68}}}, "structure": {"cell": {"a": 5.455, "b": 9.472, "c": 15.253}, "sites": [["Sr", "8i", 0, 0, 0.3608], ["Cu", "4a", 0, 0, 0], ["Cu", "8e", 0.25, 0.25, 0], ["Cu", "8f", 0.25, 0.25, 0.25], ["Zn", "16m", 0, 0.1633, 0.1265]], "relaxed_in": "r²SCAN", "starting_structure": "a calculated one from the Alexandria database"}, "ground_state": {"method": "r²SCAN", "program": "dft", "energy_above_hull_meV_per_atom": 43, "magnetic_order": "none"}, "notes_on_the_results": {"notes": ["At Cu2, a coarser mesh of k-points changes the gradient by 7%.", "By Löwdin's projections, Cu1's d orbitals hold 9.80 electrons, and dxy + dx²−y² − (dxz + dyz)/2 − dz² is −0.02, with z along the axis of Vzz; Cu2's d orbitals hold 9.81 electrons, and dxy + dx²−y² − (dxz + dyz)/2 − dz² is −0.02, with z along the axis of Vzz; Cu3's d orbitals hold 9.81 electrons, and dxy + dx²−y² − (dxz + dyz)/2 − dz² is −0.02, with z along the axis of Vzz. These counts move charge from anions to cations, so they compare only between sites with like neighbours, and to about 0.03 electron. A positive imbalance makes Vzz more positive, but uneven p orbitals, which aren't counted, often outweigh it.", "At Sr and Zn, a coarser mesh of k-points may change the gradient by up to a quarter, or by 0.04 × 10²¹ V/m² where it is small."]}, "run_times": {"this_property": ["r²SCAN single point with electric field gradients (11 atoms, 1,029 k-points): 25 s on 16 vCPUs (AMD EPYC).", "r²SCAN single point with electric field gradients (11 atoms, 480 k-points): 55 s on 4 vCPUs (AMD EPYC).", "r²SCAN single point (11 atoms, 480 k-points): 58 s on 4 vCPUs (AMD EPYC).", "Together these used 14 vCPU-minutes."]}}